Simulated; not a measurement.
{"fragment": "Pt(CO)", "formula": "PtCO", "covered_by": "Cl*, 8 in the cell, or 5.1 a nm²", "face": "PtSi(011)", "about": "Part of a network of reactions for the thermal atomic layer deposition of PtSi on itself. The slab was cut from the crystal at rev-vdW-DF2's lattice (a = 5.657, b = 3.626, c = 5.967 Å), and is 8.2 Å thick, with its lowest 50% of atoms held and Si outermost. In rev-vdW-DF2 it had the lowest surface energy of 37 endings of 9 low-index faces that aren't polar, each in its smallest cell, at chemical potentials midway between those of the film's equilibria with its two neighbouring solids. In rev-vdW-DF2's tests of this slab with Cl, CO and an adatom, a finer k-mesh than the energies' moved an energy of adsorption by up to 0.02 eV (1.4%), and more held layers by 0.11 eV (9.7%), where the percentages are of those energies' mean size.", "method": "Plane-wave PAW DFT in our DFT code. rev-vdW-DF2 made the structures and vibrations, from starts that learned potentials proposed, and r²SCAN+rVV10, optB88-vdW and RPBE are single points on those structures. optB88-vdW is close kin to rev-vdW-DF2, so their agreement shows little. RPBE has no dispersion, so it binds large fragments too weakly, to the slab and to each other. A star marks what is adsorbed. Energies are electronic, with no zero-point energy unless they say so. PET-MAD ran with D3 dispersion. The slab is Pt48Si48, with its lowest 48 atoms held, in a cell of 1.58 nm² by 25 Å, with a dipole correction. Its k-mesh is 2×2 shifted for structures and 2×2 shifted for energies, which are extrapolated from a Gaussian smearing of 0.2 eV. Each energy had a search for lower electronic states. rev-vdW-DF2's also tested for a magnet, and the other methods have spin only where it found one. In a bond or a structure the slab's atoms are marked (s) and the layer's (l), and z is from the slab's highest atom under the layer alone. Atoms count as bonded within 1.22 times the sum of their covalent radii plus 0.1 Å, and hollows of different stacking aren't told apart. Wavenumbers are with the slab held still, so by the reduced mass the stretch of a bond to one of its atoms is too low, by up to about half where that atom is much the lighter. The layer is held still too, so the stretch of a heavy atom's bond to one of its light atoms can be several times too low. The layer's copies are spectators, and whatever the equation names is added to them. Every structure has that same count, which stay whole on the slab but are arranged anew, and its energy is taken against the layer alone, as its own search arranged it, which needn't be the lowest way. What is added can squeeze the spectators into the rest of a small cell, which can cost more than on a wide face at this coverage. Only a metal atom that is added, bare or in a complex, may bond to spectators, and not if one of its ligands is their like. Any other bond to one counts as another species, and so as another step. Whether such a layer would form, or last at a process's temperature, isn't tested here.", "the_layer_alone_in_rev-vdW-DF2": {"copies_by_their_bonds": {"Cl to 1 Si": 8}}, "known_errors": ["Against 9 binding energies of H, O and small molecules on Ru, Rh and Ir, derived from measurements, the mean absolute error was 0.33 eV (29% of the mean size) in rev-vdW-DF2, 0.49 (43%) in r²SCAN+rVV10, 0.33 (29%) in optB88-vdW and 0.29 (25%) in RPBE. In rev-vdW-DF2, all of them were too strong. RPBE's error is mostly that of NH₃ and two alkanes, which it binds too weakly or not at all. In rev-vdW-DF2, 7 differences between them of over 0.2 eV (0.61 on average) were 25% off, and 100% had the right sign. So rev-vdW-DF2 missed our pass mark (0.2 eV and 25%, with differences under 50% off and 85% right in sign). Trends between faces are barely tested. No measured case had a halogen, a precursor or a large ligand, or was on Mo or a compound.", "In all 26 whole reactions that were checked against tabulated enthalpies (of metal halides, carbonyls and RuO₄), all four methods put the way from the gaseous precursor to the film too far uphill, by a mean 1.6 to 1.9 eV a molecule (47% to 57% of the mean size). Their spread doesn't show this error, and how it's shared among the steps is unknown.", "That check is of clean faces. Among spectators only two values were checked, water's binding among O on Ru and CO's barrier to burning among O on Rh (with 0.44 of a layer, against the measured 0.5), and the mean absolute error was 0.18 eV (20% of the mean size) in rev-vdW-DF2, 0.33 (37%) in r²SCAN+rVV10, 0.18 (21%) in optB88-vdW and 0.27 (30%) in RPBE. These are too few for a pass.", "A lower arrangement may exist. A fragment that is no step's reactant has seldom had such a start.", "Of 161 random states and tops on covered faces, a search twice as long from another seed found one lower by over 0.1 eV for 29 (18%), by 1.12 eV at most, and only a higher one for 25. It found one for 1 of the 2 that had none.", "In 14 random cases with no spin in the narrower cells, VASP's r²SCAN+rVV10 gave the saddles' heights over their two ends within 0.008 eV of this program's on average (1.0% of their mean size), and 0.04 eV at worst."], "search": "The learned potential PET-MAD relaxed 64 starts, and then 32 changes to the lowest. Some were set aside, as a spectator rose out of contact with the slab (1 start). Another learned potential relaxed the lowest again. DFT relaxed 3 of the proposed structures.", "reaction": "Pt(solid) + CH4(g) + H2O(g) → Pt(CO)* + 3 H2(g)", "its_energy_eV": {"covered": {"rev-vdW-DF2": 1.85, "r²SCAN+rVV10": 2.1, "optB88-vdW": 1.71, "RPBE": 2.16, "range": "0.45 eV, 23% of their mean size (0.39 eV without RPBE)", "signs": "agree"}, "clean": {"rev-vdW-DF2": 1.19, "r²SCAN+rVV10": 1.29, "optB88-vdW": 1.12, "RPBE": 1.07}}, "rise_from_the_clean_face_eV": {"rev-vdW-DF2": 0.65, "r²SCAN+rVV10": 0.81, "optB88-vdW": 0.59, "RPBE": 1.09, "range": "0.50 eV, 64% of their mean size (0.22 eV without RPBE)", "signs": "agree"}, "in_rev-vdW-DF2": {"bonded": "Pt to 4 Pt and 2 Si", "bonded_on_the_clean_face": "Pt to 2 Pt and 2 Si", "bonds_to_the_slab_Å": {"Pt1–Si(s)": [2.34, 2.5], "Pt1–Pt(s)": [2.82, 2.85, 2.88, 3.07]}, "own_bonds_Å": {"Pt1–C2": 1.89, "C2–O3": 1.15}, "bader_charge_e": -0.52, "bader_charges_e": {"Pt1": -0.46, "C2": 1.02, "O3": -1.08}, "work_function_eV": {"the_layer_alone": 5.5, "with_it": 5.59}, "wavenumbers_cm-1": "31 59 75 106 125 372 411 461 2031", "to_the_nearest_spectators_Å": ["Pt1–Cl(l) 3.66", "Pt1–Cl(l) 4.52", "Pt1–Cl(l) 4.59"], "structure_Å": "Pt1 0.00 0.00 0.62; C2 0.27 -0.13 2.48; O3 0.45 -0.22 3.61; Si(s) 0.09 -0.20 -1.87; Pt(s) 0.97 -2.41 -1.02; Pt(s) 0.37 2.16 -1.16; Pt(s) 2.45 0.07 -0.88; Pt(s) -1.85 -1.49 -0.95; Si(s) -2.07 1.08 0.56; Cl(l) -2.80 1.44 2.47; Cl(l) 3.59 -2.36 2.03; Cl(l) 4.09 1.48 2.07"}, "notes_on_the_results": {"doubts": ["Pt(CO)*, with the layer, moves an atom of the slab by about 0.88 Å, so it doesn't simply lie on the face as that was cut."]}, "run_times": ["a search for a fragment's layers with the learned potential PET-MAD (120 atoms): 2,849 s on 16 vCPUs (AMD EPYC).", "anneals by molecular dynamics, and relaxations with a learned potential, and not DFT (104 atoms): 83 s on one shared H100.", "relaxations with a learned potential, and not DFT, 2 runs (104 to 107 atoms): 1 s each on one shared H100.", "rev-vdW-DF2 relaxation of a slab in our DFT code, 5 runs (104 to 107 atoms): 100 to 546 s each on 16 vCPUs (AMD EPYC, Intel Xeon).", "rev-vdW-DF2 single point on a slab in our DFT code, with a search for lower electronic states, 3 runs (104 to 107 atoms): 36 to 428 s each on 16 vCPUs (AMD EPYC, Intel Xeon).", "a search for a fragment's poses with the learned potential PET-MAD (99 atoms): 892 s on 16 vCPUs (Intel Xeon).", "a search for a fragment's poses among spectators with the learned potential PET-MAD (107 atoms): 363 s on 16 vCPUs (AMD EPYC).", "r²SCAN+rVV10 single point on a slab in our DFT code, with a search for lower electronic states, 2 runs (104 to 107 atoms): 220 to 596 s each on 16 vCPUs (AMD EPYC, Intel Xeon).", "optB88-vdW single point on a slab in our DFT code, with a search for lower electronic states, 2 runs (104 to 107 atoms): 52 to 60 s each on 16 vCPUs (AMD EPYC).", "RPBE single point on a slab in our DFT code, with a search for lower electronic states, 2 runs (104 to 107 atoms): 40 to 50 s each on 16 vCPUs (AMD EPYC).", "rev-vdW-DF2 force constants of an adsorbate by finite differences in our DFT code (107 atoms): 554 s on 16 vCPUs (AMD EPYC)."]}